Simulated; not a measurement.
{"formula": "ZrCr2", "space_group": "Fd-3m", "property": "the elastic constants, and the bulk, shear and Young's moduli", "method": {"name": "small strains, starting from the crystal as relaxed in PBE+D3", "program": "our DFT code", "run_in": "PBE+D3", "as_run": ["Our DFT code strained the relaxed crystal, in PBE+D3."], "in_general": "The cell is strained slightly along each independent direction, its atoms are relaxed, and the elastic constants are read from the stresses, in the ground state's own method and magnetic order. The moduli are Hill's means for a dense polycrystal at 0 K. They say how a perfect crystal gives at first, and nothing of when it yields or breaks. Our DFT code, VASP or ABINIT gives the forces and stresses, and our own scripts fit the constants to them. Outside our DFT code they also relax the atoms, and they correct VASP's stress for its cutoff."}, "notes": ["Our DFT code strained the relaxed crystal, in PBE+D3."], "values": {"bulk_modulus_in_GPa": 191, "shear_modulus_in_GPa": 58, "Young's_modulus_in_GPa": 157}, "structure": {"origin_choice": 2, "cell": {"a": 7.062}, "sites": [["Zr", "8a", 0.125, 0.125, 0.125], ["Cr", "16d", 0.5, 0.5, 0.5]], "relaxed_in": "PBE+D3", "starting_structure": "a measured one from the Crystallography Open Database"}, "notes_on_the_results": {"notes": ["Elastic constants in GPa (atoms relaxed under strains of about 2%): C₁₁ = 263, C₁₂ = 155, C₄₄ = 60.7.", "A polycrystal, by Hill's mean: bulk modulus 191 GPa, shear modulus 57.7 GPa, Young's modulus 157 GPa, Poisson's ratio 0.36."]}, "run_times": {"this_calculation": ["Our DFT code, PBE+D3 relaxation in a fixed cell for the elastic constants, 2 runs (6 atoms, 14×14×14 k-mesh, 3 steps): 17 to 18 s each on 16 vCPUs (AMD EPYC)."]}}